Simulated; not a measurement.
{"material": "amorphous SiO₂/largely crystalline HfO₂ with an oxide layer of 75% Sr and 25% In", "family": "dipole layers between amorphous silica and largely crystalline hafnia", "design": {"dopant": "Sr", "codopant": "In", "share": 25}, "added_cations_1e14_per_cm2": {"In": 1.81, "Sr": 5.44}, "method": "Learned potentials made this structure. NEP89 quenched the two films, and PET-MAD relaxed them, and then, with every mass set to 25 u, melted the middle of the stack at 5000 K, held it at 3200 K for 4.5 ps, cooled it to 1400 K in 9 ps and then to 100 K, and relaxed it. r²SCAN at 500 eV (PAW, Γ point, dipole correction) then relaxed it for up to 12 steps, towards 0.12 eV/Å. Atoms tagged 0 stayed where the potentials put them, and those tagged 2 moved as one body. The undoped stacks' and crystalline oxides' values were calculated beforehand in the DFT code, with the same PAW files. A threshold shift is the vacuum step of a blank, which is the same stack with a layer of HfO₂, less this stack's.", "check_against_measurements": "This method missed its check: for six elements, differences between mean shifts were 0.32 V off, where 0.25 was allowed and predicting no change gives 0.44. That supports a large change's direction, and not its size. The other quantities are unchecked. No measured shift was compared for In. Measured with Sr alone, in other stacks: the most negative of five caps of unknown dose (Kirsch et al., Applied Physics Letters, 2008), whose shifts were 0.25 to 0.6 V in size (Sivasubramani et al., VLSI Symposium 2007).", "limits": "There is no silicon channel, gate metal or fixed charge, and the layer was put at the interface by hand. The potentials have no explicit long-range electrostatics. PET-MAD's energies favour large dipoles more than r²SCAN's do, so it probably exaggerates differences between layers. The slab's free faces can set its gap. The melt's height is fixed by an assumed volume for each oxide, which the added thickness mostly repeats.", "note": "This is one small glass. Its step scatters from glass to glass by 0.6 to 1.2 V, depending on the layer, so only the mean of many is a prediction. A state's shares are as the DFT code divides it among the atoms, and another division would give other shares.", "zero_of_the_shifts": "The blank only adds HfO₂ to HfO₂, which should shift nothing, yet its vacuum step lies 0.26 ± 0.05 V from that of the stack with no layer, for an unknown cause. So the zero of these shifts is unsure by about that much, and those from the blank were mostly more negative than the measured ones.", "threshold_shift_of_all_cells_V": {"mean": -1.067, "standard_error": 0.08, "cells": 127, "mean_from_the_stack_with_no_layer": -0.805}, "r2SCAN": {"vacuum_step_hafnia_less_silica_eV": -0.24, "slab_gap_eV": 3.722, "highest_filled_state_shares": {"Si": 0.0, "O": 0.96, "Hf": 0.04, "Sr": 0.0, "In": 0.0}, "lowest_empty_state_shares": {"Si": 0.05, "O": 0.6, "Hf": 0.12, "Sr": 0.06, "In": 0.17}, "threshold_shift_V": -1.781, "largest_force_left_eV_per_angstrom": 0.38, "dopants": {"In": {"effective_coordination_number": 4.78, "oxygen_bond_angstrom": 2.135, "share_of_its_oxygens_on_Si": 0.22, "share_of_its_oxygens_on_Hf": 0.67}, "Sr": {"effective_coordination_number": 5.68, "oxygen_bond_angstrom": 2.597, "share_of_its_oxygens_on_Si": 0.41, "share_of_its_oxygens_on_Hf": 0.71}}, "Si_O_Si_bridges": 42, "oxygens_on_one_Si": 12, "O_O_bonds": 0}, "structure_from_the_learned_potentials": {"cell_angstrom": [10.5, 10.5, 29.0], "elements": "Si O O Si O O Si O O O O O O O O O O O Si Si O Si O O O O Si Si O O Si O O Si Si O Si O Si Si O O O O Si Si O O O O O O O Si Si O O O Si Si Si O O Si O O O Si O O O Si O Hf Hf O Hf O O O Hf O O Hf O O O O O O Hf Hf Hf O O O O Hf O Hf Hf O O Hf Hf O O Hf O Hf Hf O Hf O Hf O Hf O O O O O Hf O O Hf O O O Hf O O O O O O O O O O O Hf O Hf Sr O O O O Sr O O O In O Sr In O Sr Sr Sr", "tags": "11011001011100100110111101100100010001010000011110010010001101101000101011122212211221222112121122221112122112222112111122112212112121122122111211111111111111111", "positions_angstrom": [[5.212, 9.068, 16.234], [5.99, 8.21, 10.142], [6.627, 9.704, 5.438], [9.32, 2.317, 11.843], [8.86, 6.481, 11.883], [6.718, 4.893, 7.632], [4.509, 2.993, 8.345], [5.856, 2.936, 9.265], [7.6, 8.615, 7.73], [9.126, 3.9, 12.23], [6.932, 5.086, 12.922], [7.806, 9.965, 9.989], [5.556, 5.339, 5.295], [1.045, 4.351, 5.956], [4.127, 10.035, 9.986], [8.348, 3.036, 8.296], [1.243, 9.675, 5.569], [7.506, 4.666, 10.274], [2.013, 7.141, 10.732], [0.204, 8.68, 6.346], [4.229, 8.639, 12.303], [7.539, 0.014, 11.508], [2.394, 10.008, 15.114], [1.967, 8.618, 10.041], [4.457, 6.346, 7.415], [7.87, 1.598, 11.6], [5.029, 9.19, 11.056], [7.862, 9.688, 6.515], [9.864, 2.401, 6.259], [0.514, 6.438, 10.403], [4.021, 10.445, 8.455], [7.293, 3.114, 5.847], [2.915, 6.08, 5.322], [0.97, 2.181, 9.72], [3.371, 5.82, 8.477], [4.822, 3.277, 6.766], [7.117, 3.914, 8.876], [10.038, 1.671, 13.113], [1.555, 5.878, 6.211], [8.065, 5.024, 11.769], [3.652, 4.265, 8.895], [3.831, 10.454, 5.334], [1.917, 5.953, 7.793], [3.85, 1.557, 8.544], [6.113, 4.17, 6.294], [5.834, 4.236, 13.918], [8.376, 7.239, 9.581], [1.126, 9.312, 12.808], [5.909, 10.451, 11.671], [1.891, 1.73, 6.188], [5.171, 9.845, 7.473], [2.106, 2.602, 10.746], [8.015, 0.734, 7.004], [0.844, 2.901, 6.692], [9.621, 7.266, 10.61], [9.223, 9.119, 5.837], [2.683, 10.059, 7.619], [0.941, 3.118, 8.305], [0.689, 9.434, 9.464], [7.411, 8.523, 9.328], [2.395, 0.167, 6.133], [3.282, 6.509, 9.922], [2.615, 0.329, 18.347], [8.362, 2.306, 6.825], [0.909, 0.532, 9.452], [4.749, 7.971, 5.416], [0.517, 7.113, 5.954], [4.431, 6.442, 5.8], [10.056, 8.842, 10.533], [0.293, 8.938, 7.953], [10.021, 2.406, 10.413], [5.069, 9.499, 5.874], [6.808, 8.674, 16.198], [4.007, 2.097, 19.079], [1.464, 0.221, 16.637], [3.767, 9.154, 21.886], [4.884, 7.406, 22.174], [6.249, 0.403, 23.647], [4.601, 7.51, 20.069], [3.766, 5.66, 21.886], [4.882, 0.405, 22.172], [8.566, 9.264, 18.551], [7.659, 4.849, 19.188], [7.548, 9.149, 23.275], [3.767, 2.157, 21.884], [9.887, 7.213, 20.007], [9.017, 5.652, 21.886], [6.294, 2.149, 21.688], [8.692, 0.399, 23.697], [10.113, 0.415, 15.597], [8.678, 9.649, 16.616], [2.299, 9.153, 23.279], [2.622, 8.549, 13.71], [3.443, 3.907, 23.698], [0.67, 5.068, 17.724], [5.016, 3.612, 20.019], [8.692, 3.898, 23.696], [4.882, 3.908, 22.172], [8.697, 7.401, 23.703], [7.544, 2.148, 23.273], [2.18, 3.798, 17.055], [10.284, 3.996, 20.103], [6.568, 3.195, 14.98], [2.296, 2.155, 23.274], [5.851, 1.787, 16.301], [1.0, 3.906, 23.648], [9.019, 9.149, 21.886], [0.015, 9.024, 19.327], [7.614, 0.873, 16.299], [10.136, 7.401, 22.178], [10.132, 3.9, 22.173], [1.048, 9.144, 21.695], [7.547, 5.65, 23.275], [10.454, 0.413, 20.022], [3.634, 9.178, 19.418], [3.448, 7.408, 23.705], [0.29, 2.259, 19.296], [4.733, 8.79, 17.755], [3.881, 2.522, 17.04], [6.063, 2.048, 18.285], [6.295, 9.147, 21.691], [6.255, 7.401, 23.648], [3.582, 6.095, 15.623], [0.308, 9.263, 17.353], [6.25, 3.904, 23.646], [2.296, 5.656, 23.278], [10.054, 4.912, 14.774], [1.044, 2.149, 21.69], [2.277, 3.175, 19.132], [7.136, 3.009, 19.663], [6.295, 5.651, 21.69], [1.916, 8.22, 19.273], [1.045, 5.649, 21.692], [2.533, 4.429, 15.168], [8.822, 2.331, 18.791], [3.443, 0.407, 23.697], [9.016, 2.148, 21.882], [0.806, 2.195, 17.179], [1.005, 7.4, 23.653], [1.001, 0.405, 23.648], [9.286, 8.362, 15.029], [9.542, 5.547, 18.912], [3.426, 5.462, 17.429], [10.133, 0.4, 22.173], [6.82, 7.559, 19.041], [8.951, 6.637, 17.367], [1.885, 7.11, 15.028], [4.444, 8.047, 15.19], [2.212, 6.867, 12.299], [9.216, 2.724, 15.538], [4.586, 0.4, 20.065], [4.772, 3.487, 13.029], [8.177, 9.619, 12.68], [10.009, 10.061, 13.685], [5.316, 5.521, 14.773], [7.153, 7.521, 14.044], [10.351, 6.613, 15.815], [5.008, 0.104, 15.777], [2.64, 5.836, 19.708], [4.286, 2.02, 11.381], [1.183, 4.694, 13.073]]}, "structure_after_r2SCAN": {"cell_angstrom": [10.5, 10.5, 29.0], "elements": "Si O O Si O O Si O O O O O O O O O O O Si Si O Si O O O O Si Si O O Si O O Si Si O Si O Si Si O O O O Si Si O O O O O O O Si Si O O O Si Si Si O O Si O O O Si O O O Si O Hf Hf O Hf O O O Hf O O Hf O O O O O O Hf Hf Hf O O O O Hf O Hf Hf O O Hf Hf O O Hf O Hf Hf O Hf O Hf O Hf O O O O O Hf O O Hf O O O Hf O O O O O O O O O O O Hf O Hf Sr O O O O Sr O O O In O Sr In O Sr Sr Sr", "tags": "11011001011100100110111101100100010001010000011110010010001101101000101011122212211221222112121122221112122112222112111122112212112121122122111211111111111111111", "positions_angstrom": [[5.618, 9.076, 15.815], [6.124, 8.212, 10.086], [6.627, 9.704, 5.438], [9.397, 2.327, 11.697], [8.961, 6.511, 11.814], [6.718, 4.893, 7.632], [4.509, 2.993, 8.345], [5.875, 2.947, 9.228], [7.6, 8.615, 7.73], [9.403, 3.964, 11.823], [7.137, 4.866, 12.72], [7.918, 10.028, 9.98], [5.556, 5.339, 5.295], [1.045, 4.351, 5.956], [4.236, 10.046, 9.978], [8.348, 3.036, 8.296], [1.243, 9.675, 5.569], [7.576, 4.806, 10.13], [2.094, 7.21, 10.674], [0.204, 8.68, 6.346], [4.323, 8.589, 12.15], [7.646, 0.095, 11.516], [2.884, 10.205, 14.917], [2.105, 8.617, 9.873], [4.457, 6.346, 7.415], [7.895, 1.703, 11.641], [5.194, 9.196, 10.994], [7.862, 9.688, 6.515], [9.864, 2.401, 6.259], [0.614, 6.473, 10.346], [4.021, 10.445, 8.455], [7.293, 3.114, 5.847], [2.915, 6.08, 5.322], [0.96, 2.172, 9.695], [3.371, 5.82, 8.477], [4.822, 3.277, 6.766], [7.117, 3.914, 8.876], [10.222, 1.82, 12.962], [1.555, 5.878, 6.211], [8.229, 5.036, 11.574], [3.652, 4.265, 8.895], [3.831, 10.454, 5.334], [1.917, 5.953, 7.793], [3.85, 1.557, 8.544], [6.113, 4.17, 6.294], [6.035, 4.019, 13.66], [8.564, 7.353, 9.529], [1.737, 9.918, 12.595], [6.034, 10.404, 11.696], [1.891, 1.73, 6.188], [5.171, 9.845, 7.473], [1.901, 2.735, 10.848], [8.015, 0.734, 7.004], [0.844, 2.901, 6.692], [9.753, 7.335, 10.596], [9.223, 9.119, 5.837], [2.683, 10.059, 7.619], [0.941, 3.118, 8.305], [0.811, 9.467, 9.416], [7.531, 8.586, 9.329], [2.395, 0.167, 6.133], [3.34, 6.479, 9.943], [2.811, 0.481, 18.166], [8.362, 2.306, 6.825], [1.158, 0.538, 9.43], [4.749, 7.971, 5.416], [0.517, 7.113, 5.954], [4.431, 6.442, 5.8], [10.259, 8.9, 10.594], [0.293, 8.938, 7.953], [9.937, 2.072, 10.219], [5.069, 9.499, 5.874], [7.189, 8.592, 15.95], [4.386, 2.179, 18.708], [1.793, 0.307, 16.371], [4.158, 9.259, 21.457], [5.275, 7.51, 21.746], [6.64, 0.507, 23.218], [4.993, 7.611, 19.629], [4.156, 5.764, 21.457], [5.273, 0.509, 21.743], [8.983, 9.333, 18.213], [8.001, 4.919, 18.814], [7.939, 9.253, 22.846], [4.158, 2.261, 21.455], [10.254, 7.284, 19.567], [9.408, 5.756, 21.458], [6.684, 2.253, 21.26], [9.083, 0.503, 23.268], [10.492, 0.48, 15.319], [9.062, 9.639, 16.273], [2.69, 9.258, 22.85], [2.89, 8.661, 13.586], [3.834, 4.011, 23.27], [0.99, 5.173, 17.25], [5.391, 3.712, 19.597], [9.083, 4.002, 23.267], [5.273, 4.012, 21.743], [9.088, 7.505, 23.274], [7.935, 2.253, 22.844], [2.56, 3.804, 16.672], [10.694, 4.112, 19.679], [6.93, 3.115, 14.707], [2.687, 2.26, 22.846], [6.205, 1.692, 15.919], [1.391, 4.01, 23.219], [9.41, 9.253, 21.457], [0.433, 9.11, 18.988], [7.976, 0.846, 16.025], [10.527, 7.505, 21.749], [10.523, 4.005, 21.744], [1.438, 9.248, 21.266], [7.938, 5.754, 22.846], [10.759, 0.52, 19.623], [4.01, 9.272, 19.042], [3.839, 7.512, 23.276], [0.704, 2.343, 18.935], [5.043, 9.082, 17.334], [4.178, 2.451, 16.623], [6.408, 2.112, 17.896], [6.686, 9.251, 21.262], [6.646, 7.505, 23.22], [3.904, 6.102, 15.266], [0.711, 9.263, 17.011], [6.641, 4.008, 23.218], [2.687, 5.76, 22.849], [9.992, 5.224, 14.436], [1.434, 2.253, 21.262], [2.657, 3.307, 18.733], [7.51, 3.062, 19.252], [6.685, 5.755, 21.261], [2.319, 8.27, 18.875], [1.436, 5.754, 21.264], [2.686, 4.519, 14.79], [9.23, 2.503, 18.321], [3.834, 0.511, 23.268], [9.407, 2.252, 21.454], [1.152, 2.288, 16.818], [1.396, 7.504, 23.225], [1.392, 0.509, 23.219], [9.822, 8.409, 14.73], [9.868, 5.603, 18.519], [3.83, 5.428, 17.043], [10.524, 0.504, 21.744], [7.256, 7.678, 18.723], [9.17, 6.657, 16.95], [2.224, 7.272, 14.931], [4.762, 8.007, 14.904], [2.155, 7.078, 12.267], [9.508, 2.761, 15.418], [4.991, 0.495, 19.648], [4.952, 3.162, 12.915], [8.459, 9.765, 12.604], [10.345, 10.142, 13.378], [5.564, 5.323, 14.524], [7.985, 6.724, 14.435], [10.856, 6.665, 15.642], [5.519, 0.044, 15.127], [3.036, 5.916, 19.294], [3.565, 1.432, 12.038], [1.181, 4.741, 12.753]]}, "run_times": ["melt and quench of 2 cells with the learned potential PET-MAD, 64 runs (161 atoms): 3,834 to 8,552 s each on 4 vCPUs (AMD EPYC).", "r²SCAN relaxation, 128 runs (161 atoms): 103 to 1,333 s each on 16 vCPUs (AMD EPYC, Intel Xeon).", "HSE06 single point, 4 runs (161 atoms): 414 to 574 s each on 16 vCPUs (AMD EPYC)."]}